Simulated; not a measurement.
{"what": "The least recoil energy that knocks SiF off a surface, as in sputtering and in the ion step of plasma atomic layer etching", "surface": "bare Si(100), with buckled dimers (p(2×2)), then modified (added F: 8 in the cell, or 6.8 per nm²)", "kick": "It's given to the group SiF, led by its Si, along the outward normal. All its atoms get the same velocity, whereas a real collision usually hits one. Of a recoil of the Si alone, only 60% would be the motion of the group as a whole, so its threshold could be quite different.", "series": "Other records change the material, its ending, the modifier, its coverage, the kicked atoms or the angle.", "method": "Born–Oppenheimer molecular dynamics in plane-wave PAW DFT, with r²SCAN in VASP, a cutoff of 400 eV and no dipole correction. It has a shifted 2×2 mesh, Gaussian smearing of 0.08 eV, whose free energy it follows, and the PAW files F, H and Si.", "search": "The kicked atoms are given one common velocity, and the rest start still, at 0 K. Velocity Verlet moves them on VASP's forces, with no thermostat and a time step that keeps each move under about 0.1 Å. As bonds stretch, the electrons are solved again from spin-polarised starts, and a lower state is taken. A trial near the threshold then goes back to about where that state became the lower. The energy that it still gains is added to the outward motion of the kicked atoms and their ligands. A trial ends once the leading atom has turned back, or has come clear, with whatever it carries, by 2.5 Å more than the covalent radii's sum and at least 4 Å, or by 0.8 Å less once it's over the whole slab and pulled by under 0.2 eV/Å. One that does neither in 1.6 ps or 700 steps, or that nears the slab's next image, counts as not leaving. One that is clear counts as leaving if it has energy to spare. That is its kinetic energy along the normal, less the binding that remains and the numerical drift of the total energy, of which a hot molecule, or one with atoms that weren't kicked, is charged only its rise's share. The binding comes from the slab and the fragment calculated apart, each neutral and as it stands. Kicks are tried until one that takes it off and one that doesn't lie within 6%. That assumes that a stronger kick never does less, which can fail where the atom runs into others or can take them with it. Where that seemed likely, a weaker kick was tried too.", "limits": "This is one site and one direction, and counts only the first flight. What leaves is taken to be neutral, and the electrons stay in their lowest state that was found. Their total spin is free to change, which a real flight may be too quick for, and would then cost more. There are no vibrations, which would spread the threshold, and no spin–orbit coupling, which would lower it for a heavy open-shell atom. It isn't the ion energy at which sputtering begins, since an ion passes on only part of its energy, and that has to be turned outwards.", "check_against_measurements": "Three thresholds in r²SCAN were checked against electron-beam damage. A threshold's largest part is the energy to free an atom, which was checked by 24 elements' cohesive energies, without zero-point or spin–orbit terms. In r²SCAN those are a mean of 0.36 eV (6%) off, and the differences between elements 0.51 eV (25%), of which 94% have the right sign. The three thresholds meet the marks that were set beforehand, but those differences miss theirs, of 20%, so a comparison between elemental solids is rough. Si's own cohesive energy is 4.67 eV, 0.2% over its sublimation enthalpy at 298 K (CODATA, 1989). Its bonds to other elements weren't checked.", "slab": "F₈H₁₆Si₅₆, over 118 Å². The slab was cut from the bulk crystal, with 7 atomic layers and an H-capped back. The lowest 2 layers and their H are held. Of the surface before its modification: The p(2×2) buckling stands in for the real face's closely related c(4×2). The modified layer is the lowest, in r²SCAN+rVV10 in our DFT code, of those that learned potentials proposed after 8,462 trial structures. A plasma leaves a layer that is less ordered, and often thicker. Its lattice is r²SCAN+rVV10's, from our DFT code. Its free atoms were relaxed in r²SCAN in VASP, to a largest force of 0.04 eV/Å.", "threshold_in_r²SCAN": {"eV": 8.17, "between_eV": [8.055, 8.498], "found": "where the spare energy vanishes, by interpolation", "the_Si_leaves_just_above_it_as": "SiF", "ratio_to_the_frozen_removal_energy": 1.3}, "the_kicked_atoms": {"about": "In r²SCAN, before the kick. Bonds are judged by distance, up to 1.25 times the covalent radii's sum, but none is counted between a compound's cations, and only one for an H on a non-metal. Bader's charges scatter by about 0.1 e between like atoms, and divide a bond between the host's own atoms unreliably.", "kicked_mass_Da": 47.1, "depth_of_the_Si_under_the_highest_atom_Å": 1.51, "bonds_to_the_rest_Å": {"Si–Si": [2.35, 2.35, 2.42]}, "bonds_within_the_group_Å": {"Si–F": [1.61]}, "Bader_charges_e": {"the_kicked_Si": 0.82, "the_whole_group": -0.03, "mean_of_the_atoms_that_hold_it": {"Si": 0.26}}, "the_slab's_gap_on_these_k_points_eV": 1.44}, "frozen_removal_energy": {"about": "The energy to take the kicked atoms far away with every atom frozen, theirs and the slab's, as single points on the r²SCAN structure. The slab and the free atoms are each neutral, and each the lowest that a few starting spins led to. The other methods start from r²SCAN's electronic states, and only rVV10 has long-range dispersion. Nothing relaxes, so it's more than a desorption energy.", "eV": {"r²SCAN": 6.28, "r²SCAN+rVV10": 6.45, "PBEsol": 6.13, "RPBE": 5.46, "HSE06": 6.42}, "the_methods": "agree that it costs energy", "spread_eV": 0.99, "spread_%_of_r²SCAN's": 15.8, "moments_in_r²SCAN_μB": {"free SiF": 1, "the slab that is left": 0.0}, "note": "A level of the slab's is partly filled, by the smearing or at only some k-points, so its moment isn't an isolated vacancy's."}, "trials_in_r²SCAN": [{"kick_eV": 8.055, "outcome": "SiF comes clear, but would fall back", "after_fs": 185, "steps_calculated": 73, "highest_rise_of_the_group's_centre_Å": 4.31, "kinetic_energy_along_the_normal_eV": 0.19, "binding_that_remains_eV": 0.24, "spare_eV": -0.13, "gained_by_changes_of_spin_state_eV": 0.02, "drift_of_the_total_energy_%_of_the_kick": 1.5}, {"kick_eV": 8.498, "outcome": "SiF leaves", "after_fs": 142, "steps_calculated": 62, "highest_rise_of_the_group's_centre_Å": 4.31, "kinetic_energy_along_the_normal_eV": 0.78, "binding_that_remains_eV": 0.36, "spare_eV": 0.34, "gained_by_changes_of_spin_state_eV": 0.02, "drift_of_the_total_energy_%_of_the_kick": 1.0}, {"kick_eV": 9.091, "outcome": "SiF leaves", "after_fs": 120, "steps_calculated": 64, "highest_rise_of_the_group's_centre_Å": 4.31, "drift_of_the_total_energy_%_of_the_kick": 1.2}], "the_slowest_flight_that_left": {"about": "In r²SCAN, after the kick of 8.498 eV. The rise, the kinetic energy and the pull are along the normal, for the centre of mass of the kicked atoms with any ligands that hung on them, less any that have broken away. Their moment is that within the PAW spheres, which hold only part of it.", "columns": ["fs", "rise_Å", "kinetic_energy_eV", "the_cell's_potential_energy_eV", "pull_back_eV_per_Å", "moment_μB"], "rows": [[9.0, 0.52, 7.5, 0.98, 3.49, 0.0], [18.84, 1.03, 5.35, 2.92, 4.63, 0.0], [30.67, 1.52, 3.41, 4.58, 2.26, 0.17], [45.37, 2.03, 2.57, 5.27, 1.17, 0.13], [61.06, 2.51, 2.07, 5.58, 1.08, 0.0], [80.8, 3.04, 1.52, 6.02, 0.95, 0.0], [102.99, 3.55, 1.1, 6.5, 0.61, 0.15], [125.84, 4.01, 0.88, 6.68, 0.41, 0.19]], "hardest_pull_eV_per_Å": 4.68, "at_a_rise_of_Å": 1.19, "as_SiF_comes_clear": {"angle_from_the_normal_deg": 26, "kinetic_energy_of_its_sideways_motion_eV": 0.18, "kinetic_energy_of_its_rotation_and_vibration_eV": 0.13, "kinetic_energy_of_the_slab_eV": 0.81, "largest_move_of_an_atom_of_the_slab_Å": 1.3}}, "tests_of_the_method": {"The frozen removal energy in r²SCAN on a Γ-centred 3×3 mesh": {"eV": 6.29, "difference_eV": 0.02, "difference_%": 0.3}}, "structure": {"about": "In Å, with atoms counted from 0.", "cell": [[10.872, 0.0, 0.0], [0.0, 10.872, 0.0], [0.0, 0.0, 24.4]], "symbols": ["Si", "Si", "Si", "Si", "Si", "Si", "Si", "Si", "Si", "Si", "Si", "Si", "Si", "Si", "Si", "Si", "H", "H", "H", "H", "H", "H", "H", "H", "H", "H", "H", "H", "H", "H", "H", "H", "Si", "Si", "Si", "Si", "Si", "Si", "Si", "Si", "Si", "Si", "F", "F", "Si", "Si", "Si", "Si", "Si", "Si", "Si", "Si", "Si", "Si", "F", "F", "Si", "Si", "Si", "Si", "Si", "Si", "Si", "Si", "Si", "Si", "F", "F", "Si", "Si", "Si", "Si", "Si", "Si", "Si", "Si", "Si", "Si", "F", "F"], "positions": [[5.436, 5.436, 2.928], [8.154, 8.154, 2.928], [5.436, 0.0, 2.928], [8.154, 2.718, 2.928], [0.0, 5.436, 2.928], [2.718, 8.154, 2.928], [0.0, 0.0, 2.928], [2.718, 2.718, 2.928], [9.513, 6.795, 4.287], [1.359, 9.513, 4.287], [9.513, 1.359, 4.287], [1.359, 4.077, 4.287], [4.077, 6.795, 4.287], [6.795, 9.513, 4.287], [4.077, 1.359, 4.287], [6.795, 4.077, 4.287], [4.622, 4.638, 2.007], [6.25, 6.233, 2.007], [7.356, 7.339, 2.007], [8.951, 8.968, 2.007], [4.644, 10.056, 2.0], [6.227, 0.815, 2.0], [7.338, 1.927, 2.0], [8.969, 3.509, 2.0], [0.791, 6.251, 2.0], [10.08, 4.62, 2.0], [3.533, 8.945, 2.0], [1.903, 7.362, 2.0], [0.814, 0.798, 2.007], [10.057, 10.074, 2.007], [1.92, 1.904, 2.007], [3.515, 3.532, 2.007], [8.171, 5.418, 5.644], [8.136, 0.018, 5.644], [1.361, 6.793, 7.07], [1.357, 1.361, 6.931], [0.0, 5.436, 8.461], [0.0, 0.001, 8.257], [4.133, 6.739, 9.727], [4.021, 1.416, 9.727], [3.221, 4.934, 10.926], [2.215, 0.504, 10.926], [0.112, 2.607, 12.438], [2.607, 0.112, 12.438], [10.893, -2.739, 5.644], [10.85, -8.132, 5.644], [4.075, -1.357, 7.07], [4.079, -6.796, 6.931], [2.718, -2.717, 8.461], [2.718, -8.153, 8.258], [6.851, -1.414, 9.728], [6.739, -6.738, 9.727], [5.94, -3.221, 10.926], [4.932, -7.649, 10.926], [2.829, -5.547, 12.438], [5.324, -8.042, 12.437], [13.607, -0.017, 5.644], [13.572, -5.418, 5.644], [6.797, 1.358, 7.07], [6.793, -4.075, 6.931], [5.436, 0.001, 8.461], [5.436, -5.435, 8.257], [9.569, 1.304, 9.728], [9.457, -4.02, 9.727], [8.657, -0.502, 10.926], [7.65, -4.932, 10.926], [5.548, -2.828, 12.438], [8.043, -5.324, 12.438], [5.457, 2.696, 5.644], [5.414, -2.696, 5.644], [-1.36, 4.079, 7.07], [-1.357, -1.36, 6.931], [-2.718, 2.718, 8.461], [-2.718, -2.717, 8.258], [1.415, 4.022, 9.728], [1.303, -1.302, 9.727], [0.504, 2.215, 10.926], [-0.504, -2.213, 10.926], [-2.607, -0.111, 12.438], [-0.112, -2.606, 12.437]], "held_atoms": [0, 1, 2, 3, 4, 5, 6, 7, 8, 9, 10, 11, 12, 13, 14, 15, 16, 17, 18, 19, 20, 21, 22, 23, 24, 25, 26, 27, 28, 29, 30, 31], "kicked_atoms": [40, 54], "direction_of_the_kick": [0, 0, 1], "moves_of_over_0.2_Å_by_the_end_of_the_trial_at_8.498_eV": {"Si 38": [-0.4, -0.28, 0.08], "Si 39": [0.11, 0.15, 0.29], "Si 40": [-0.08, 0.09, 4.47], "Si 49": [0.09, 0.1, 0.18], "Si 51": [-0.15, -0.12, 0.29], "Si 52": [-0.24, -0.18, 0.06], "Si 53": [0.3, -0.3, 0.74], "F 54": [1.13, -1.15, 4.07], "F 55": [0.92, -0.92, 0.03], "Si 61": [-0.1, -0.1, 0.18], "Si 74": [0.28, 0.4, 0.08], "Si 76": [0.17, 0.24, 0.06]}}, "run_times": ["r²SCAN relaxation in VASP (80 atoms): 895 s on 32 vCPUs (Intel Xeon).", "single point in VASP (r²SCAN), 7 runs (78 to 80 atoms): 107 to 455 s each on 32 vCPUs (AMD EPYC, Intel Xeon).", "single points of a free atom or molecule in VASP, in several spin states (r²SCAN), 4 runs (2 atoms): 53 to 63 s each on 16 vCPUs (AMD EPYC, Intel Xeon).", "a leg of a r²SCAN trajectory in VASP, 6 runs (80 atoms): 1,359 to 4,631 s each on 32 vCPUs (AMD EPYC, Intel Xeon).", "single points in VASP (r²SCAN, r²SCAN+rVV10, PBEsol, RPBE), 2 runs (78 to 80 atoms): 149 to 514 s each on 32 vCPUs (AMD EPYC).", "single points of a free atom or molecule in VASP, in several spin states (r²SCAN, r²SCAN+rVV10, PBEsol, RPBE) (2 atoms): 68 s on 16 vCPUs (Intel Xeon).", "r²SCAN single point in VASP, with Bader's charges by critic2 (80 atoms): 137 s on 32 vCPUs (AMD EPYC).", "single points in VASP (r²SCAN, HSE06), 2 runs (78 to 80 atoms): 655 to 1,450 s each on 32 vCPUs (AMD EPYC, Intel Xeon).", "single points of a free atom or molecule in VASP, in several spin states (r²SCAN, HSE06) (2 atoms): 50 s on 16 vCPUs (Intel Xeon)."]}